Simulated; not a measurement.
{"formula": "Cs3Rb2PuF9", "space_group": "P-3m1", "property": "magnetic ground state among collinear orders", "method": {"name": "r²SCAN", "program": "dft", "known_error": "On compounds of Ce, Yb and the actinides in our tests, it told rightly whether a magnet has a net moment or is an antiferromagnet in 29 of 41, and gave moments to 30 of 43 that have no magnetic order."}, "notes": ["The moments are spins alone, and a site's is that within a sphere whose radius is about 0.4 of its atom's shortest bond.", "The values with spin–orbit coupling rest on a further run, with no atom moved and the spins started along c. All the others leave it out. A small change in an actinide's spin doesn't show that the coupling matters little.", "A partly filled 5f shell has several states in r²SCAN, and a calculation can end in one that is up to 0.1 eV per atom above the lowest, with another gap and another ranking of the magnetic orders.", "The moments on plutonium are the spins alone, without the orbital moment, which opposes the spin and is usually as large or larger. The real moments on plutonium, and their order, may be quite different, or they may vanish.", "r²SCAN puts the filled 5f levels of plutonium too high and the empty ones too low, so the real gap may be much wider than r²SCAN's, as it was by 1.5 to 2 eV in our tests of three dioxides."], "caution": "Some of these results are doubtful; see the notes after them.", "values": {"magnetic_order": "ferromagnetic", "kind_of_order_is_decided_in_this_method": false, "net_moment_μB_per_formula_unit": 4.0, "magnetisation_T": 0.12, "site_moments_μB": {"Pu": 3.5}, "with_spin_orbit": {"sizes_of_spin_moments_μB": {"Pu": 3.34}, "net_spin_moment_μB_per_formula_unit": 3.84}, "without_it_on_the_same_k_points": {"sizes_of_spin_moments_μB": {"Pu": 3.5}, "net_spin_moment_μB_per_formula_unit": 4.0}, "list_of_orders": [{"order": "parallel spins", "energy_meV_per_magnetic_atom": 0}, {"order": "spins opposed in none of the Pu–Pu pairs at 7.06 Å and all at 8.78 Å", "energy_meV_per_magnetic_atom": 0.0}, {"order": "spins opposed in 2/3 of the Pu–Pu pairs at 7.06 Å and none at 8.78 Å", "energy_meV_per_magnetic_atom": 0.0}, {"order": "spins opposed in 2/3 of the Pu–Pu pairs at 7.06 Å and all at 8.78 Å", "energy_meV_per_magnetic_atom": 0.1}]}, "structure": {"cell": {"a": 7.06, "c": 8.781}, "sites": [["Cs", "1a", 0, 0, 0], ["Cs", "2d", "1/3", "2/3", 0.2283], ["Rb", "2d", "1/3", "2/3", 0.804], ["Pu", "1b", 0, 0, 0.5], ["F", "3e", 0.5, 0, 0], ["F", "6i", 0.1377, 0.8623, 0.6534]], "relaxed_in": "r²SCAN", "starting_structure": "a calculated one from the Alexandria database"}, "ground_state": {"method": "r²SCAN", "program": "dft", "energy_above_hull_meV_per_atom": 54}, "notes_on_the_results": {"notes": ["By their coarse meshes of k-points, the list's energies can be several meV off.", "The magnetic order is undecided, since the lowest states are too close to rank with confidence. One of them has opposed spins and no net moment, and the values are for another. The spins lie 7.1 Å or more apart and hardly couple, so they would be paramagnetic at all but the lowest temperatures.", "This is the lowest state found from four collinear starts. The list's distances and energies, per Pu, are from rougher runs with fewer k-points, on the structure relaxed from parallel spins. With the full k-points, and relaxed only where that promised a gain, the best other state lies within 0.1 meV per Pu of it."]}}